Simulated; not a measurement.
{"material": "amorphous SiO₂/largely crystalline HfO₂ with an oxide layer of 50% Al and 50% Tm", "family": "dipole layers between amorphous silica and largely crystalline hafnia", "design": {"dopant": "Tm", "codopant": "Al", "share": 50}, "added_cations_1e14_per_cm2": {"Al": 3.63, "Tm": 3.63}, "method": "Learned potentials made this structure. NEP89 quenched the two films, and PET-MAD relaxed them, and then, with every mass set to 25 u, melted the middle of the stack at 5000 K, held it at 3200 K for 4.5 ps, cooled it to 1400 K in 9 ps and then to 100 K, and relaxed it. r²SCAN in our DFT code at 500 eV (PAW, Γ point, dipole correction) then relaxed it for up to 12 steps, towards 0.12 eV/Å. Atoms tagged 0 stayed where the potentials put them, and those tagged 2 moved as one body. The undoped stacks' and crystalline oxides' values were calculated beforehand in our DFT code, with the same PAW files. A threshold shift is the vacuum step of a blank, which is the same stack with a layer of HfO₂, less this stack's. The learned potential is poor for open 4f shells, so it melted Lu in place of Tm, and only the DFT relaxation tells the two apart. There Tm is trivalent, with its 4f electrons held in the core, so their levels are left out of the gap.", "check_against_measurements": "This method missed its check: for six elements, differences between mean shifts were 0.32 V off, where 0.25 was allowed and predicting no change gives 0.44. That supports a large change's direction, and not its size. The other quantities are unchecked. Measured with Al alone, in other stacks: +40 mV for each 10¹⁴/cm² (Suarez-Segovia et al., IEEE Electron Device Letters), and +0.12 V for 0.56 nm of its oxide (Zheng et al., IEEE Transactions on Electron Devices, 2022). No measured shift was compared for Tm.", "limits": "There is no silicon channel, gate metal or fixed charge, and the layer was put at the interface by hand. The potentials have no explicit long-range electrostatics. PET-MAD's energies favour large dipoles more than r²SCAN's do, so it probably exaggerates differences between layers. The slab's free faces can set its gap. The melt's height is fixed by an assumed volume for each oxide, which the added thickness mostly repeats.", "note": "This is one small glass. Its step scatters from glass to glass by 0.6 to 1.2 V, depending on the layer, so only the mean of many is a prediction. A state's shares are as our DFT code divides it among the atoms, and another division would give other shares.", "caution": "Some of these results are doubtful; see the notes after them.", "zero_of_the_shifts": "The blank only adds HfO₂ to HfO₂, which should shift nothing, yet its vacuum step lies 0.26 ± 0.05 V from that of the stack with no layer, for an unknown cause. So the zero of these shifts is unsure by about that much, and those from the blank were mostly more negative than the measured ones. This layer's mean shift is negative from the blank and positive from the stack with no layer, so the calculation doesn't show which way it moves a threshold.", "threshold_shift_of_all_cells_V": {"mean": -0.088, "standard_error": 0.086, "cells": 127, "mean_from_the_stack_with_no_layer": 0.173}, "r2SCAN": {"vacuum_step_hafnia_less_silica_eV": -1.231, "slab_gap_eV": 4.499, "highest_filled_state_shares": {"Si": 0.0, "O": 0.95, "Hf": 0.05, "Al": 0.0, "Tm": 0.0}, "lowest_empty_state_shares": {"Si": 0.0, "O": 0.39, "Hf": 0.6, "Al": 0.0, "Tm": 0.0}, "threshold_shift_V": 0.27, "largest_force_left_eV_per_angstrom": 0.117, "dopants": {"Al": {"effective_coordination_number": 4.23, "oxygen_bond_angstrom": 1.808, "share_of_its_oxygens_on_Si": 0.41, "share_of_its_oxygens_on_Hf": 0.59}, "Tm": {"effective_coordination_number": 5.5, "oxygen_bond_angstrom": 2.218, "share_of_its_oxygens_on_Si": 0.18, "share_of_its_oxygens_on_Hf": 0.76}}, "Si_O_Si_bridges": 43, "oxygens_on_one_Si": 10, "O_O_bonds": 0}, "structure_from_the_learned_potentials": {"cell_angstrom": [10.5, 10.5, 29.0], "elements": "Si O Si O O Si Si O Si O O O O Si O Si O O O O Si O Si O O Si Si Si O O O O Si O O Si O O O Si O O O Si O Si O O O O O O O Si Si O O O O O O O Si Si Si O Si O O Si O O Hf Hf Hf Hf Hf O O O Hf Hf O Hf Hf O O O O O O Hf O O O O O O Hf Hf O Hf O O O O O O Hf O O O Hf O Hf O Hf Hf O O O O O Hf O Hf O O O O O Hf Hf O Hf Hf O O O O O O O O O O Al Al Al O O O Tm Tm Tm O Tm O Al O O O O O", "tags": "11110010100100000000010111100001010100101010001010110011000111111111001122212222211122112112121211111212111212122212112122121212122112212111212211111111111111111111", "positions_angstrom": [[7.081, 4.781, 9.251], [3.497, 4.904, 12.725], [10.465, 3.046, 13.024], [9.963, 2.043, 11.824], [0.617, 8.298, 5.95], [5.634, 7.336, 8.63], [2.099, 5.208, 12.033], [6.863, 6.361, 9.08], [10.164, 9.674, 12.434], [8.092, 10.269, 8.026], [0.619, 5.64, 6.085], [4.897, 7.876, 9.946], [3.835, 1.949, 5.459], [0.667, 4.243, 6.915], [4.625, 6.351, 7.804], [8.202, 0.136, 6.431], [4.425, 3.103, 7.701], [7.179, 9.641, 5.62], [0.771, 4.534, 8.514], [8.822, 2.155, 8.66], [4.677, 1.736, 8.539], [5.856, 4.078, 10.146], [8.435, 2.931, 7.293], [2.32, 8.674, 10.074], [7.736, 5.582, 15.201], [4.752, 8.132, 13.666], [3.252, 1.058, 10.886], [1.352, 7.004, 6.546], [7.817, 1.752, 6.308], [5.42, 7.312, 5.458], [9.778, 3.491, 6.593], [0.151, 9.866, 10.875], [3.579, 0.453, 6.102], [7.24, 2.317, 11.96], [2.006, 3.444, 6.483], [3.795, 8.684, 10.798], [9.753, 10.49, 5.951], [1.272, 7.04, 8.179], [0.681, 9.914, 13.706], [5.799, 8.831, 6.024], [4.22, 10.228, 10.923], [2.869, 7.014, 5.997], [0.994, 4.023, 12.253], [7.788, 0.97, 9.074], [6.238, 1.427, 8.863], [0.658, 9.84, 6.447], [8.146, 4.426, 10.481], [2.009, 0.063, 5.893], [10.354, 6.436, 10.384], [0.725, 9.852, 8.056], [8.128, 0.459, 10.527], [6.558, 4.718, 12.704], [3.978, 0.544, 7.68], [3.627, 3.347, 6.305], [10.232, 6.7, 12.006], [1.992, 0.764, 9.888], [5.976, 8.555, 7.617], [4.214, 4.76, 5.706], [7.401, 4.099, 7.816], [1.243, 6.49, 12.648], [9.694, 8.155, 12.411], [4.075, 2.102, 9.994], [6.902, 3.788, 11.38], [1.048, 5.909, 9.377], [8.518, 1.289, 11.851], [3.847, 8.073, 12.32], [1.238, 9.87, 9.649], [8.96, 8.074, 15.346], [4.566, 9.791, 5.541], [4.319, 6.324, 6.201], [1.148, 6.026, 17.798], [2.255, 5.536, 10.421], [6.785, 4.418, 22.01], [9.372, 2.665, 23.109], [4.122, 9.667, 23.102], [2.582, 4.581, 18.225], [9.375, 9.664, 23.106], [8.226, 0.918, 23.534], [5.376, 6.166, 21.526], [2.654, 6.167, 21.721], [1.538, 4.418, 22.013], [5.354, 6.034, 19.39], [1.288, 7.84, 19.759], [10.443, 2.692, 19.415], [9.372, 6.164, 23.108], [5.416, 4.421, 23.485], [0.883, 9.642, 17.939], [1.237, 4.424, 19.906], [0.166, 7.92, 23.475], [3.91, 1.918, 18.385], [3.565, 1.03, 15.898], [1.539, 7.918, 22.005], [0.766, 2.47, 14.343], [8.224, 4.418, 23.537], [1.349, 0.946, 19.738], [0.165, 4.413, 23.483], [8.595, 9.71, 17.786], [9.229, 1.041, 19.515], [2.21, 7.933, 17.896], [2.304, 0.822, 17.798], [1.233, 2.838, 17.78], [6.788, 7.913, 22.007], [3.649, 6.563, 18.325], [2.652, 2.67, 21.725], [6.598, 1.143, 19.705], [3.526, 3.981, 16.651], [9.124, 6.503, 17.627], [0.127, 2.66, 21.527], [5.373, 2.77, 19.485], [7.906, 6.164, 21.715], [6.443, 7.774, 19.791], [5.373, 2.676, 21.525], [6.789, 0.918, 22.007], [2.651, 9.668, 21.714], [10.142, 9.732, 19.497], [5.415, 0.919, 23.474], [4.855, 2.547, 16.3], [7.62, 1.039, 17.958], [8.226, 7.911, 23.534], [9.178, 7.932, 19.664], [7.901, 2.669, 21.72], [2.975, 7.921, 23.532], [9.041, 3.39, 13.719], [4.122, 2.669, 23.111], [9.072, 2.223, 17.14], [1.536, 0.917, 22.007], [0.938, 0.933, 16.201], [2.975, 0.916, 23.533], [6.615, 6.054, 17.827], [0.124, 9.669, 21.521], [5.416, 7.918, 23.478], [7.084, 7.537, 15.034], [7.627, 7.838, 18.207], [2.975, 4.421, 23.542], [4.124, 6.168, 23.111], [10.326, 6.144, 19.399], [5.374, 9.663, 21.518], [4.14, 9.15, 14.784], [6.044, 0.616, 16.666], [6.55, 4.416, 19.936], [0.131, 6.163, 21.528], [6.442, 2.975, 17.651], [0.166, 0.913, 23.481], [7.898, 9.665, 21.725], [5.302, 3.528, 14.693], [8.838, 0.07, 12.882], [4.846, 9.795, 16.331], [8.113, 4.814, 13.677], [0.144, 2.636, 16.171], [6.335, 8.544, 13.517], [9.289, 4.339, 19.155], [4.044, 4.375, 19.565], [10.407, 9.558, 15.883], [8.129, 4.457, 17.274], [10.306, 6.351, 15.827], [5.062, 6.598, 14.296], [2.219, 0.853, 14.208], [3.506, 9.529, 17.576], [4.934, 4.902, 13.684], [9.192, 5.84, 12.851], [2.882, 1.456, 12.374], [10.101, 4.322, 16.111], [1.246, 7.938, 16.079], [6.255, 8.465, 16.597]]}, "structure_after_r2SCAN": {"cell_angstrom": [10.5, 10.5, 29.0], "elements": "Si O Si O O Si Si O Si O O O O Si O Si O O O O Si O Si O O Si Si Si O O O O Si O O Si O O O Si O O O Si O Si O O O O O O O Si Si O O O O O O O Si Si Si O Si O O Si O O Hf Hf Hf Hf Hf O O O Hf Hf O Hf Hf O O O O O O Hf O O O O O O Hf Hf O Hf O O O O O O Hf O O O Hf O Hf O Hf Hf O O O O O Hf O Hf O O O O O Hf Hf O Hf Hf O O O O O O O O O O Al Al Al O O O Tm Tm Tm O Tm O Al O O O O O", "tags": "11110010100100000000010111100001010100101010001010110011000111111111001122212222211122112112121211111212111212122212112122121212122112212111212211111111111111111111", "positions_angstrom": [[7.056, 4.78, 9.232], [3.389, 4.864, 12.696], [10.388, 3.038, 12.82], [9.882, 2.02, 11.64], [0.617, 8.298, 5.95], [5.634, 7.336, 8.63], [2.03, 5.229, 11.974], [6.863, 6.361, 9.08], [10.06, 9.669, 12.324], [8.092, 10.269, 8.026], [0.619, 5.64, 6.085], [4.88, 7.919, 9.915], [3.835, 1.949, 5.459], [0.667, 4.243, 6.915], [4.625, 6.351, 7.804], [8.202, 0.136, 6.431], [4.425, 3.103, 7.701], [7.179, 9.641, 5.62], [0.771, 4.534, 8.514], [8.822, 2.155, 8.66], [4.677, 1.736, 8.539], [5.803, 4.082, 10.075], [8.435, 2.931, 7.293], [2.271, 8.69, 10.022], [7.566, 5.531, 15.052], [4.628, 8.081, 13.541], [3.208, 1.084, 10.859], [1.352, 7.004, 6.546], [7.817, 1.752, 6.308], [5.42, 7.312, 5.458], [9.778, 3.491, 6.593], [0.087, 9.897, 10.797], [3.579, 0.453, 6.102], [7.116, 2.281, 11.878], [2.006, 3.444, 6.483], [3.732, 8.68, 10.749], [9.753, 10.49, 5.951], [1.272, 7.04, 8.179], [0.598, 9.867, 13.563], [5.799, 8.831, 6.024], [4.121, 10.222, 10.99], [2.869, 7.014, 5.997], [0.87, 4.078, 12.072], [7.788, 0.97, 9.074], [6.238, 1.427, 8.863], [0.658, 9.84, 6.447], [8.1, 4.395, 10.468], [2.009, 0.063, 5.893], [10.3, 6.384, 10.359], [0.725, 9.852, 8.056], [8.058, 0.403, 10.517], [6.501, 4.767, 12.585], [3.978, 0.544, 7.68], [3.627, 3.347, 6.305], [10.181, 6.702, 11.965], [1.965, 0.791, 9.852], [5.976, 8.555, 7.617], [4.214, 4.76, 5.706], [7.401, 4.099, 7.816], [1.187, 6.513, 12.626], [9.567, 8.156, 12.238], [4.086, 2.091, 9.991], [6.819, 3.764, 11.317], [1.027, 5.914, 9.357], [8.428, 1.292, 11.805], [3.712, 7.969, 12.217], [1.211, 9.898, 9.62], [8.812, 8.071, 15.155], [4.566, 9.791, 5.541], [4.319, 6.324, 6.201], [1.133, 6.066, 17.451], [2.252, 5.612, 10.391], [6.758, 4.494, 21.692], [9.345, 2.741, 22.791], [4.094, 9.743, 22.784], [2.576, 4.648, 17.899], [9.347, 9.74, 22.788], [8.198, 0.994, 23.216], [5.348, 6.242, 21.208], [2.627, 6.243, 21.403], [1.511, 4.494, 21.695], [5.322, 6.122, 19.073], [1.283, 7.861, 19.454], [10.426, 2.762, 19.117], [9.344, 6.24, 22.79], [5.389, 4.497, 23.167], [0.842, 9.691, 17.694], [1.233, 4.494, 19.585], [0.138, 7.996, 23.157], [3.857, 2.003, 18.119], [3.532, 1.036, 15.685], [1.511, 7.994, 21.687], [0.696, 2.465, 14.119], [8.197, 4.494, 23.219], [1.314, 1.03, 19.452], [0.138, 4.489, 23.165], [8.567, 9.784, 17.482], [9.191, 1.121, 19.22], [2.16, 7.98, 17.588], [2.268, 0.862, 17.544], [1.2, 2.903, 17.471], [6.76, 7.989, 21.689], [3.626, 6.622, 17.993], [2.624, 2.746, 21.407], [6.559, 1.213, 19.418], [3.506, 4.03, 16.319], [9.121, 6.542, 17.342], [0.1, 2.736, 21.209], [5.339, 2.855, 19.187], [7.879, 6.24, 21.397], [6.435, 7.844, 19.488], [5.345, 2.752, 21.208], [6.761, 0.994, 21.689], [2.624, 9.744, 21.396], [10.084, 9.812, 19.218], [5.387, 0.995, 23.156], [4.824, 2.552, 16.047], [7.575, 1.112, 17.681], [8.198, 7.987, 23.216], [9.163, 7.998, 19.367], [7.873, 2.745, 21.402], [2.948, 7.997, 23.214], [8.929, 3.344, 13.472], [4.095, 2.745, 22.793], [9.033, 2.266, 16.848], [1.508, 0.993, 21.689], [0.894, 0.958, 15.965], [2.948, 0.992, 23.215], [6.584, 6.151, 17.508], [0.096, 9.745, 21.203], [5.388, 7.994, 23.16], [6.948, 7.486, 14.875], [7.634, 7.894, 17.92], [2.947, 4.497, 23.224], [4.096, 6.244, 22.793], [10.326, 6.201, 19.073], [5.347, 9.739, 21.2], [4.043, 9.183, 14.59], [6.001, 0.651, 16.415], [6.528, 4.503, 19.603], [0.103, 6.239, 21.21], [6.412, 3.019, 17.366], [0.138, 0.989, 23.163], [7.87, 9.741, 21.407], [5.329, 3.445, 14.427], [8.775, 0.094, 12.856], [4.795, 9.837, 16.117], [8.046, 4.791, 13.566], [0.099, 2.684, 15.908], [6.215, 8.44, 13.321], [9.278, 4.397, 18.881], [4.028, 4.459, 19.249], [10.229, 9.619, 15.718], [8.092, 4.517, 17.029], [10.28, 6.388, 15.438], [4.906, 6.57, 14.232], [2.162, 0.77, 14.05], [3.467, 9.576, 17.357], [4.864, 4.89, 13.583], [9.234, 5.887, 12.981], [2.806, 1.59, 12.296], [10.033, 4.364, 15.807], [1.138, 8.036, 15.812], [6.169, 8.535, 16.376]]}, "notes_on_the_results": {"known_limit": "Where our DFT code holds a lanthanide's 4f shell in the core, it uses pslibrary's PAW files with an added f projector. That projector was set by agreement with VASP, so a repeat in VASP isn't wholly independent. "}, "run_times": ["melt and quench of 2 cells with the learned potential PET-MAD, 64 runs (164 atoms): 3,037 to 5,929 s each on 4 vCPUs (AMD EPYC, Intel Xeon).", "r²SCAN relaxation in our DFT code, 127 runs (164 atoms): 94 to 840 s each on 16 vCPUs (AMD EPYC, Intel Xeon).", "HSE06 single point in our DFT code, 4 runs (164 atoms): 530 to 1,198 s each on 16 vCPUs (AMD EPYC, Intel Xeon)."]}